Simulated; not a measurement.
{"formula": "Y4MgAg3", "space_group": "Pmmm", "property": "plasma frequency and Fermi velocity", "method": {"name": "r²SCAN", "program": "The DFT code and BoltzTraP2 26.3.1", "known_error": "In our tests on 28 metals, its plasma frequencies missed the measured ones by 13% in the median and were mostly too high, most of all in the magnets Fe and FeSn, at 1.7 and 2.6 times the measured."}, "notes": ["BoltzTraP2 interpolated the bands from 1190 irreducible k-points. The sums over the Fermi surface are at 300 K, without spin–orbit coupling. The plasma frequency is Drude's, unscreened. All electrons are taken to have one mean free path λ, which isn't calculated. Correlations that make electrons heavier are left out."], "values": {"plasma_frequency_eV": 3.38, "rms_fermi_velocity_1e5_m_per_s": 3.78, "resistivity_times_mean_free_path_1e-16_ohm_m2": 18.3, "lowest_plasma_frequency_eV": 2.98, "highest_plasma_frequency_eV": 4.0, "resistivity_times_mean_free_path_along_best_axis_1e-16_ohm_m2": 13.5, "resistivity_times_mean_free_path_along_worst_axis_1e-16_ohm_m2": 24.6}, "structure": {"cell": {"a": 3.68, "b": 5.181, "c": 10.332}, "sites": [["Y", "1a", 0, 0, 0], ["Y", "1c", 0, 0, 0.5], ["Y", "2r", 0, 0.5, 0.26], ["Mg", "1f", 0.5, 0.5, 0], ["Ag", "1h", 0.5, 0.5, 0.5], ["Ag", "2s", 0.5, 0, 0.2408]], "relaxed_in": "r²SCAN", "starting_structure": "a calculated one from the Alexandria database"}, "ground_state": {"method": "r²SCAN", "program": "dft", "energy_above_hull_meV_per_atom": 13, "magnetic_order": "none"}, "notes_on_the_results": {"notes": ["The plasma frequency is 4.00 eV along a, 3.08 along b and 2.98 along c, with a root mean square of 3.38. On their own k-mesh, these sums have 0.76 states per eV and atom at the Fermi level.", "The resistivity times λ is 13.5 × 10⁻¹⁶ Ω m² along a, 20.4 along b and 24.6 along c, with a harmonic mean of 18.3."]}, "run_times": {"this_property": ["r²SCAN single point with band energies (8 atoms, 216 k-points, bands at 80 k-points): 22 s on 4 vCPUs (AMD EPYC).", "r²SCAN single point with band energies, 6 runs (8 atoms, 216 k-points): from 10 s (bands at 195 k-points) to 36 s (bands at 1,190 k-points) on 16 vCPUs (AMD EPYC), summing to 94 s.", "BoltzTraP2, band interpolation and Boltzmann transport, 4 runs (8 atoms, 8 bands): from 5 s (80 irreducible k-points) to 10 s (1,190 irreducible k-points) on 4 vCPUs (AMD EPYC), summing to 25 s.", "Together these used 28 vCPU-minutes."]}}